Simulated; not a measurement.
{"formula": "Bi2TeS2", "space_group": "R3m", "property": "Seebeck coefficient against doping and temperature", "of": {"carriers": "electrons"}, "method": {"name": "Boltzmann equation at a constant relaxation time, on HSE06's bands with spin–orbit coupling, as our own script fitted them to its levels and r²SCAN's", "program": "The DFT code and BoltzTraP2 26.3.1", "known_error": "In our tests on 16 doped crystals with gaps under 1 eV in r²SCAN, it missed 66 measured coefficients by 20 μV/K in the median, and nine in ten by under 70. Our checks add no k-points between the lines that a note describes, so a value can occasionally be off by several times what they show, above all where many bands cross near an edge, as in a supercell."}, "notes": ["The undoped values hang on the gap, and the coefficient above all on the assumption that electrons and holes have the same relaxation time. At 300 K they hold only for a perfect crystal, since a real one's defects can outnumber so few carriers.", "Each mass is that of one parabolic band with as many electrons and the same conductivity or Seebeck coefficient. Those are of the electrons alone, and count the undoped crystal's own among them.", "The values without an axis are for grains of all orientations side by side.", "While one sign of carrier conducts, the coefficient depends on how the relaxation time changes with energy, and not on its length. The second set of values has scattering in proportion to the density of states, which in doped crystals missed measurements by more, nearly always falling short, and sometimes had the wrong sign.", "Doping only moves the Fermi level in the static crystal's bands, which is crude at 10²¹ per cm³. Phonon drag and polarons are left out, and whether the crystal can be so doped or so heated isn't calculated.", "The remaining notes are on the crystal's structure and ground state.", "The ground state's two gaps alone don't show whether spin–orbit coupling has inverted the bands.", "Without spin–orbit coupling, the gap in r²SCAN+rVV10 of a compound of Pb, Bi or Po can be far wider than the real one, as it is in PbTe and Bi₂Te₃.", "With spin–orbit coupling a gap in r²SCAN+rVV10 is usually too narrow, unless the bands are inverted, so it needn't be nearer the real one than the gap without."], "structure": {"cell": {"a": 4.135, "c": 29.173}, "sites": [["Bi", "3a", 0, 0, 0], ["Bi", "3a", 0, 0, 0.2097], ["Te", "3a", 0, 0, 0.3957], ["S", "3a", 0, 0, 0.6035], ["S", "3a", 0, 0, 0.829]], "relaxed_in": "r²SCAN+rVV10", "starting_structure": "a calculated one, made by putting other elements into a structure from the Materials Project or the Crystallography Open Database and relaxing it with the learned potential PET-OMat"}, "values": {"net_doping_per_cm3": [1e+18, 1e+19, 1e+20, 1e+21], "seebeck_coefficient_microvolt_per_K": {"300 K": [-284, -117, -48, null], "600 K": [-228, -203, -92, null], "900 K": [-106, -191, -130, null]}, "seebeck_coefficient_with_scattering_by_density_of_states_microvolt_per_K": {"300 K": [-250, -72, 8, null], "600 K": [-263, -134, -18, null], "900 K": [-193, -160, -48, null]}, "seebeck_coefficient_by_axis_microvolt_per_K": {"a": {"300 K": [-286, -120, -51, null], "600 K": [-235, -208, -97, null], "900 K": [-121, -201, -133, null]}, "c": {"300 K": [null, null, -4, null], "600 K": [-180, -162, -31, null], "900 K": [null, -102, -74, null]}}, "conductivity_over_relaxation_time_1e18_per_ohm_m_s": {"300 K": [0.13, 1.1, 7.7, null], "600 K": [0.2, 1.0, 7.3, null], "900 K": [0.79, 1.2, 6.9, null]}, "conductivity_over_relaxation_time_by_axis_1e18_per_ohm_m_s": {"a": {"300 K": [0.16, 1.4, 11, null], "600 K": [0.26, 1.3, 10, null], "900 K": [1.1, 1.6, 9.8, null]}, "c": {"300 K": [null, null, 1.6, null], "600 K": [0.077, 0.36, 1.4, null], "900 K": [0.27, 0.36, 1.3, null]}}, "undoped_seebeck_coefficient_microvolt_per_K": {"300 K": -229, "600 K": -127, "900 K": -88}, "undoped_seebeck_coefficient_with_scattering_by_density_of_states_microvolt_per_K": {"300 K": -449, "600 K": -276, "900 K": -195}, "undoped_seebeck_coefficient_by_axis_microvolt_per_K": {"a": {"300 K": -237, "600 K": -136, "900 K": -104}, "c": {"300 K": null, "600 K": null, "900 K": null}}, "undoped_conductivity_over_relaxation_time_1e18_per_ohm_m_s": {"300 K": 0.0026, "600 K": 0.15, "900 K": 0.76}, "undoped_conductivity_over_relaxation_time_by_axis_1e18_per_ohm_m_s": {"a": {"300 K": 0.0032, "600 K": 0.19, "900 K": 1.0}, "c": {"300 K": null, "600 K": 0.06, "900 K": 0.27}}, "undoped_carriers_of_each_sign_per_cm3": {"300 K": 1.4e+16, "600 K": 1e+18, "900 K": 6.3e+18}, "fermi_level_above_the_conduction_band_bottom_eV": {"300 K": [-0.03, 0.06, 0.26, null], "600 K": [-0.09, 0.03, 0.24, null], "900 K": [-0.07, -0.01, 0.22, null]}, "conductivity_mass_in_electron_masses": {"300 K": [0.22, 0.25, 0.37, null], "600 K": [0.27, 0.28, 0.39, null], "900 K": [0.32, 0.33, 0.41, null]}, "seebeck_mass_in_electron_masses": {"300 K": [0.19, 0.2, 0.35, null], "600 K": [0.22, 0.24, 0.35, null], "900 K": [0.27, 0.28, 0.36, null]}, "highest_power_factor_over_relaxation_time_1e10_W_per_m_K2_s": {"300 K": 1.9, "600 K": 6.4, "900 K": 12}, "doping_at_that_power_factor_per_cm3": {"300 K": 2e+20, "600 K": 1e+20, "900 K": 2e+20}, "seebeck_coefficient_at_that_power_factor_microvolt_per_K": {"300 K": -41, "600 K": -80, "900 K": -110}, "with_a_coefficient_of_at_least_100_microvolt_per_K": {"highest_power_factor_over_relaxation_time_1e10_W_per_m_K2_s": {"300 K": null, "600 K": 6.0}, "doping_at_that_power_factor_per_cm3": {"300 K": null, "600 K": 8e+19}, "seebeck_coefficient_at_that_power_factor_microvolt_per_K": {"300 K": null, "600 K": -101}}, "gap_of_these_bands_eV": 0.31}, "ground_state": {"method": "r²SCAN+rVV10", "program": "dft", "energy_above_hull_meV_per_atom": 21, "magnetic_order": "none"}, "notes_on_the_results": {"notes": ["The bands are r²SCAN's, corrected by a fit to HSE06's own levels at 53 k-points. Near the edges the fit misses a point that is left out of it by about 2 meV, on average.", "The bands have a gap of 0.31 eV, against a gap of 0.21 eV in r²SCAN with spin–orbit coupling.", "Within 0.3 eV of their bottom, the conduction bands have minima at a point near k = (0, 0.02, 0.04) (one valley, with one spin). Here k is in the reciprocal axes of the conventional cell. Valleys with a barrier of under 15 meV between them count as one. Where the coupling parts the spins, a valley that is named for a point may lie beside it. Where two bands cross, the interpolation can make the crossing look like a valley.", "The sums count the calculated bands' states within 1.2 eV of the band edges, with BoltzTraP2's limit on the Fermi function's argument (fd._FD_XMAX) set to 60. For the second set, our script finds the mean squared velocity at each energy in bins of 0.005 meV, on up to eight randomly shifted k-meshes.", "BoltzTraP2 interpolated the bands from 1,113 k-points that symmetry leaves distinct, and misses further points near the edges by about 2 meV. The crystal's lattice planes lie up to 9.7 Å apart, so each k-point near a band edge was put on a line of 16 across the zone, at right angles to those planes. As a check, the sums were repeated with lines of half as many, and with a Fourier series that is smoother from one line to the next, each time with other random shifts. That changes the given tables of Seebeck coefficients and conductivities by 5% or less, with a coefficient's size taken as at least 86 μV/K and at most 500. Any that it changes by over 5%, or doesn't give, is null, as is an axis's coefficient wherever its conductivity is. So is any mass or power factor that rests on one, or itself changes by over 10%, or whose best doping isn't settled.", "The undoped crystal's own electrons and holes change the coefficient by 10 μV/K or more up to 10¹⁸ per cm³ at 600 K and up to 10¹⁹ at 900 K, and the second set's often at heavier doping and lower temperature too. Those values hang on the gap, and on giving electrons and holes the same relaxation time.", "A Seebeck coefficient is also null where the Fermi level would lie over 0.5 eV beyond the gap, which wasn't calculated.", "The highest power factor is sought among the dopings of 10¹⁷ to 10²¹ per cm³ that give the coefficient the carriers' own sign, and leave the Fermi level within 0.5 eV of the gap. At 300 and 600 K its coefficient is under 100 μV/K in size, so the carriers' own conduction of heat would leave a poor thermoelectric."]}, "run_times": {"this_property": ["r²SCAN single point, 2 runs (5 atoms): 4 s (100 k-points) and 9 s (338 k-points) on 4 vCPUs.", "r²SCAN single point with band energies, 2 runs (5 atoms, 200 k-points): 5 s (bands at 7 k-points) and 20 s (bands at 104 k-points) on 4 vCPUs (Intel Xeon).", "r²SCAN+SOC single point with band energies, 7 runs (5 atoms, 121 k-points): from 13 s (bands at 42 k-points) to 35 s (bands at 65 k-points) on 16 vCPUs, summing to 2.8 min.", "r²SCAN+SOC single point with band energies, 3 runs (5 atoms, 121 k-points): from 16 s (bands at 8 k-points) to 27 s (bands at 29 k-points) on 4 vCPUs (AMD EPYC), summing to 62 s.", "Gaussian-process model of a hybrid's correction to the bands, 3 runs: 1 to 2 s each on 4 vCPUs (AMD EPYC), summing to 4 s.", "HSE06+SOC single point with band energies, 2 runs (5 atoms, 49 k-points, light settings): 85 s (bands at 20 k-points) and 2.6 min (bands at 25 k-points) on 16 vCPUs (AMD EPYC).", "BoltzTraP2, band interpolation and Boltzmann transport, 3 runs (5 atoms, 10 bands): from 44 s to 69 s (both of those: 1,113 irreducible k-points) on 4 vCPUs (AMD EPYC), summing to 2.8 min.", "BoltzTraP2, band interpolation and search for valleys (5 atoms, 10 bands, 244 irreducible k-points): 22 s on 4 vCPUs (AMD EPYC).", "Together these used 2.1 vCPU-hours."]}}